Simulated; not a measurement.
{"formula": "Sc2In4O9", "space_group": "P-3c1", "property": "point defect", "of": {"defect": "Zr on Sc's site"}, "method": {"name": "r²SCAN supercell at one k-point, searched from several starting structures in PBEsol, relaxed in VASP, given its energies by single points in our DFT code, corrected for its size, and set against HSE06's band edges", "program": "VASP 6.6.1 for the supercells' structures, with our DFT code for their energies, our DFT code for the band edges and the permittivity, and pydefect 0.10.1 for the correction", "known_error": "Twenty donors' levels were 0.15 eV from measured ones on average, but the seven deeper than 0.1 eV were 0.4 off and the worst 1.4; formation energies were 0.5 eV off for Schottky and Frenkel pairs, nearly all in halides, and a like calculation of neutral oxygen vacancies was 0.8 eV off. All those tests but the oxygen vacancies' had VASP's energies for the supercells, and not our DFT code's. The cells weren't relaxed again in our DFT code, which would usually change the energies only slightly."}, "notes": ["Charges from +1 to −1 were calculated, in a supercell of 120 atoms whose images lie 10.9 Å apart. There, at one mean-value k-point, away from Γ, VASP relaxed ten defect structures with PBEsol, and then, with r²SCAN, the best at each charge that the defect held. A relaxation stops, often at its first step in the second functional, once it is predicted to gain under 4 meV more in the first or 8 meV in the second, and that gain is counted. One that runs out of steps may have up to 50 meV left. The size correction (after Kumagai and Oba) uses a static permittivity of 13.3 to 15.8 by axis.", "The remaining notes are on the crystal's structure and ground state.", "The gap in r²SCAN is typically 20 to 30% too narrow, by our tests."], "caution": "Some of these results are doubtful; see the notes after them.", "values": {"host_band_gap_eV": 4.01, "stable_charges": [1, 0], "further_charges_may_be_stable": true, "transition_levels": [{"charges": "+1/0", "above_valence_band_eV": 3.99, "below_conduction_band_eV": 0.02, "kind": "shallow donor"}], "formation_energy_with_fermi_level_at_valence_band_top_eV": {"+1": -3.0, "0": 0.98}, "formation_energy_with_fermi_level_in_mid_gap_eV": -1.0, "growth_for_these_energies": {"favours_the_defect": "most", "chemical_potentials_from_elements_at_0_K_eV": {"Zr": -5.09, "Sc": -5.04}, "in_equilibrium_with": ["the phases into which the crystal would decompose, in its place", "solid In₂O₃ from the Materials Project", "solid Sc₂O₃ from the Materials Project", "solid InO from Alexandria", "solid ZrO₂ from the Materials Project"]}}, "structure": {"cell": {"a": 5.441, "c": 14.524}, "sites": [["Sc", "4c", 0, 0, 0.1448], ["In", "4d", "1/3", "2/3", 0.0233], ["In", "4d", "1/3", "2/3", 0.3096], ["O", "6f", 0.2903, 0, 0.25], ["O", "12g", 0.0359, 0.3604, 0.9161]], "relaxed_in": "r²SCAN", "starting_structure": "a calculated one from the Alexandria database"}, "ground_state": {"method": "r²SCAN", "program": "our DFT code", "energy_above_hull_meV_per_atom": 41, "magnetic_order": "none"}, "notes_on_the_results": {"notes": ["Aligned by the mean electrostatic potential, HSE06's valence-band top lies 0.71 eV below r²SCAN's, and its conduction-band bottom 0.23 eV above r²SCAN's, whose gap is 3.07 eV with the supercell's settings. Unless it is said below, a deep level stays put while those edges move, so its depth changes by that edge's shift.", "The formation energies and levels are from single points in our DFT code with r²SCAN, at the same k-point, on the structures that VASP relaxed: the perfect cell's and the defect's at a charge of +1. The elements' energies are our DFT code's too, as the chemical potentials are. The structures, the spins, the orbitals that decide which states count and the band masses are VASP's. So are r²SCAN's own gap and band edges above.", "The level (+1/0) is shallow: no deeper state of its electron was found by a search that began in PBEsol, and a hydrogen-like model with a calculated band mass of 0.32 free-electron masses binds it by roughly 0.022 eV.", "At a charge of +1, it has 6 O at 2.04 to 2.19 Å, where Sc had 6 O at 2.07 to 2.20 Å.", "These energies put the crystal 41 meV per atom above its competing phases of other formulas, so it is taken as level with them, which narrows the chemical potentials' range or fixes them.", "Where Zr has a partly filled d or f shell, its levels are less sure, since r²SCAN misplaces such a shell. At a charge of −1 the extra electrons spread widely from each of the search's usual starting structures that settled in PBEsol, whose conduction band lies too low. So four distorted starting structures were relaxed again at a k-point where that band lies 0.85 eV higher. None gave a settled structure with those electrons localised in the gap. A DX centre isn't ruled out.", "O₂ is taken as no richer than at 1000 K and 1 bar, and all else is at 0 K. With the Fermi level less than 3.00 eV above the valence-band top its energy is below zero, so it would form until it had pushed the Fermi level back.", "Only the nearest neighbours are listed, so longer bonds may be left out. HSE06 often makes so wide a gap too narrow, by a few tenths of an eV or, in the widest, by over 2 eV, so levels may lie further from one edge or both than is given, and one just inside the true gap may be missed. The edges' error also passes into the formation energies of charged states, and of those with a shallow or localised carrier."]}, "run_times": {"this_property": ["Our DFT code, r²SCAN single point, 3 runs: from 14 s (30 atoms, 36 k-points) to 2.4 min (120 atoms, 1 k-point, charged cell) on 4 vCPUs (Intel Xeon), summing to 4.0 min.", "Our DFT code, HSE06 single point with band energies (30 atoms, 36 k-points, bands at 2 k-points): 3.5 min on 16 vCPUs (Intel Xeon).", "Our DFT code, r²SCAN single point with band energies (30 atoms, 54 k-points, bands at 4 k-points): 11 s on 4 vCPUs (Intel Xeon 6975P-C).", "Our DFT code, r²SCAN DFPT Γ-point phonons, permittivity and Born charges with their ground state (30 atoms, 36 k-points, further k-points of its own for the field's response): 2.0 min on 16 vCPUs (Intel Xeon).", "pydefect, finite-size charge corrections, 12 runs: 2 to 4 s each on 4 vCPUs, summing to 28 s.", "Its runs, timed or not, include those on the perfect crystal, and any on an element, but not those behind its hull of competing phases."]}}